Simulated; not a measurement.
{"formula": "K2BaSbF", "space_group": "P4/mmm", "property": "band gap", "method": {"name": "HSE06, without phonons or spin–orbit coupling, but for the values that name the coupling", "program": "dft", "known_error": "In our tests on 150 semiconductors to which it gave 1 to 4 eV, HSE06 missed the measured gap by 0.3 eV on average, and was up to about 1 eV too narrow in ionic ones."}, "notes": ["The change that spin–orbit coupling makes to the gap is from HSE06 made self-consistent with it.", "In our tests on 16 gaps under 4 eV, HSE06 with the coupling was 0.2 eV narrower than measured on average, and it can be 1 eV narrower in an ionic crystal."], "structure": {"cell": {"a": 5.177, "c": 5.556}, "sites": [["K", "2e", 0, 0.5, 0.5], ["Ba", "1a", 0, 0, 0], ["Sb", "1c", 0.5, 0.5, 0], ["F", "1b", 0, 0, 0.5]], "relaxed_in": "r²SCAN+rVV10", "starting_structure": "a calculated one from the Alexandria database"}, "values": {"band_gap_eV": 1.15, "gap_type": "direct", "valence_top_at": "Γ", "conduction_bottom_at": "Γ", "least_direct_gap_eV": 1.15, "band_gap_with_spin_orbit_eV": 0.93, "least_direct_gap_with_spin_orbit_eV": 0.93}, "ground_state": {"method": "r²SCAN+rVV10", "program": "dft", "energy_above_hull_meV_per_atom": 0, "band_gap_eV": 0.92, "band_gap_with_spin_orbit_eV": 0.72, "magnetic_order": "none"}, "run_times": {"this_property": ["HSE06 single point with band energies (5 atoms, 108 k-points, bands at 1 k-point): 12 s on 16 vCPUs (Intel Xeon).", "HSE06 single point (5 atoms, 32 k-points): 7 s on 16 vCPUs (Intel Xeon).", "HSE06+SOC single point (5 atoms, 32 k-points): 24 s on 16 vCPUs (Intel Xeon).", "Together these used 11 vCPU-minutes."]}}